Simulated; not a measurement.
{"formula": "BaMgGe", "space_group": "P4/nmm", "property": "relaxed structure and formation energy", "method": {"name": "r²SCAN", "program": "dft", "known_error": "On alloys and other crystals with few anions or none in our tests, it missed measured formation enthalpies by 0.05 eV per atom and volumes by 1.5% on average."}, "notes": ["A learned potential took the relaxation's first steps, and DFT finished it. No distortion of lower symmetry was looked for, except any that an order of spins or orbitals brings, so the crystal may be unstable against one.", "The hull is built from a list of measured and predicted phases of these elements, in the same method. Most of those were relaxed by a learned potential and then loosely by DFT, which in a few left the potential's cell as it was.", "The states at the Fermi level are averaged over about 0.1 eV.", "The formation energy is relative to bcc Ba, hcp Mg and diamond Ge."], "caution": "Some of these results are doubtful; see the notes after them.", "structure": {"origin_choice": 2, "cell": {"a": 4.675, "c": 7.901}, "sites": [["Ba", "2c", 0.25, 0.25, 0.3378], ["Mg", "2a", 0.75, 0.25, 0], ["Ge", "2c", 0.25, 0.25, 0.7951]], "relaxed_in": "r²SCAN", "before_relaxation": {"source": "a measured one from the Crystallography Open Database", "space_group": "P4/nmm", "origin_choice": 2, "cell": {"a": 4.64, "c": 7.92}, "sites": [["Ba", "2c", 0.25, 0.25, 0.339], ["Mg", "2a", 0.75, 0.25, 0], ["Ge", "2c", 0.25, 0.25, 0.795]]}}, "values": {"formation_energy_eV_per_atom": -0.643, "energy_above_hull_meV_per_atom": 0, "cohesive_energy_eV_per_atom": 3.19, "band_gap_eV": 0.0, "states_at_fermi_level_per_eV_per_atom": 0.08, "unenhanced_sommerfeld_coefficient_mJ_per_K2_per_mol_of_atoms": 0.18, "density_g_per_cm3": 4.51, "volume_Å3_per_atom": 28.78, "magnetic_order": "none", "dimensions_of_bonding": 3, "is_polar": false, "nearest_neighbours_Å": {"Mg–Ge": 2.84, "Ba–Ge": 3.47}, "neighbours": {"Ba": "5 Ge (4 at 3.47 and 1 at 3.61 Å), 4 Mg at 3.55 Å and 4 Ba at 4.18 Å [1 more Ge at 4.29 Å]", "Mg": "4 Ge at 2.84 Å, 4 Mg at 3.31 Å and 4 Ba at 3.55 Å", "Ge": "4 Mg at 2.84 Å and 5 Ba (4 at 3.47 and 1 at 3.61 Å) [1 more Ba at 4.29 Å]"}, "lowest_mixture_of_other_formulas": [{"formula": "Ba5Mg19Ge12", "space_group": "P-62m", "share_of_atoms": 0.632, "formation_energy_eV_per_atom": -0.485, "structure_is_by_analogy": true}, {"formula": "Ba2Ge", "space_group": "Pnma", "share_of_atoms": 0.368, "formation_energy_eV_per_atom": -0.64, "structure_is_from": "the Materials Project"}], "energy_above_that_mixture_meV_per_atom": -102}, "measured": ["Measured at an unlisted temperature: a = 4.640 Å and c = 7.920 Å (Zeitschrift für Kristallographie 171, 23, 1985; COD 9008328). The relaxed volume is 1.3% larger. In the measured cell, the relaxed fractional coordinates put every atom within 0.01 Å of its measured place.", "Measured: density 4.56 g/cm³ (anti-PbFCl type, from cell volume, X-ray).", "Measured: volume 28.42 Å³/atom (diffraction)."], "notes_on_the_results": {"notes": ["Learned potentials relaxed some other structures of this formula and put them higher, and DFT didn't calculate them, so one may still be lower. The nearest are in space groups Pnma and P6_3/mmc, and are estimated to lie about 50 and 95 meV per atom higher.", "The relaxed crystal is itself among the listed phases, one from the Materials Project, and the Materials Project or the COD lists a sample in its space group.", "No moments survive from a start with parallel spins.", "It has no gap, as the valence and conduction bands overlap, by at least 0.41 eV."]}, "run_times": {"relaxation_and_ground_state": ["r²SCAN single point, 4 runs (6 atoms): from 5 s (192 k-points, light settings) to 26 s (75 k-points, spin-polarised) on 4 vCPUs, summing to 66 s.", "r²SCAN relaxation (6 atoms, 216 k-points, 5 steps): 37 s on 4 vCPUs (Intel Xeon).", "r²SCAN single point with band energies, 3 runs (6 atoms, 294 k-points): from 9 s (bands at 16 k-points) to 26 s (bands at 144 k-points) on 4 vCPUs, summing to 44 s.", "r²SCAN single point with band energies (6 atoms, 294 k-points, bands at 404 k-points): 7 s on 16 vCPUs (AMD EPYC).", "Together these used 12 vCPU-minutes."]}}